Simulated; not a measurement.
{"formula": "CrFeB2", "space_group": "Amm2", "property": "electric field gradients and quadrupole couplings", "method": {"name": "r²SCAN", "program": "dft", "known_error": "In our tests on 74 crystals, none a known magnet or with a U, 83 quadrupole couplings lay typically 10% from the measured ones, but small ones can be far off, and in four salts with nearly degenerate d orbitals Fe's Mössbauer splittings were mostly 1.6 to 3 times too large."}, "notes": ["The gradients are for atoms at rest. Vzz is the tensor's principal value of largest size. A coupling is the size of eQVzz/h, for the isotope's tabulated quadrupole moment Q (Stone, IAEA, INDC(NDS)-0833, 2021). A site's number counts its element's sites in the structure's order.", "The gradients are those of the magnetic state, whose order, uneven filling of the orbitals or slight distortion can give a site a gradient or an asymmetry that the structure's symmetry forbids. Where it makes a site's atoms differ, the largest is given. An NQR line leaves out the hyperfine field of that order, which would split it.", "The remaining notes are on the crystal's structure and ground state.", "r²SCAN can give a metal moments that are too large, or that the real one lacks, and can choose the wrong order."], "caution": "Some of these results are doubtful; see the notes after them.", "structure": {"cell": {"a": 2.948, "b": 2.923, "c": 7.63}, "sites": [["Cr", "2a", 0, 0, 0], ["Fe", "2b", 0.5, 0, 0.2864], ["B", "2a", 0, 0, 0.711], ["B", "2b", 0.5, 0, 0.5752]], "relaxed_in": "r²SCAN", "starting_structure": "a calculated one from the Alexandria database"}, "values": {"sites": {"Cr": {"Vzz_1e21_V_per_m2": -2.27, "asymmetry": 0.17, "isotope": "53Cr", "quadrupole_coupling_size_MHz": 8.23, "highest_NQR_line_MHz": 4.14}, "Fe": {"Vzz_1e21_V_per_m2": -2.37, "asymmetry": 0.43}, "B1": {"Vzz_1e21_V_per_m2": -0.32, "asymmetry": 0.54, "Vzz_axis": "along c", "isotope": "11B", "quadrupole_coupling_size_MHz": 0.311, "highest_NQR_line_MHz": 0.163}, "B2": {"Vzz_1e21_V_per_m2": 0.32, "asymmetry": 0.24, "Vzz_axis": "along c", "isotope": "11B", "quadrupole_coupling_size_MHz": 0.31, "highest_NQR_line_MHz": 0.157}}}, "ground_state": {"method": "r²SCAN", "program": "dft", "energy_above_hull_meV_per_atom": 0, "magnetic_order": "ferromagnetic"}, "notes_on_the_results": {"notes": ["By Löwdin's projections, B1's p orbital along the axis of Vzz holds 0.95 electrons, and the two across it 0.89 each on average; B2's p orbital along the axis of Vzz holds 0.91 electrons, and the two across it 0.90 each on average. These counts move charge from anions to cations, so they compare only between sites with like neighbours, and to about 0.03 electron. In our tests an imbalance of under 0.2 electron followed the gradient poorly.", "At Cr and Fe, a coarser mesh of k-points may change the gradient by up to a quarter, or by 0.04 × 10²¹ V/m² where it is small."]}, "run_times": {"this_property": ["r²SCAN single point with electric field gradients, 2 runs (4 atoms, spin-polarised): 54 s (12,348 k-points) and 2.5 min (30,720 k-points) on 16 vCPUs (AMD EPYC).", "r²SCAN single point (4 atoms, 6,318 k-points, spin-polarised): 38 s on 16 vCPUs (AMD EPYC).", "Together these used 64 vCPU-minutes."]}}